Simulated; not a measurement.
{"title": "Electromigration: the electrons' wind on Si as it jumps into a vacancy of RhSi", "method": "Plane-wave PAW DFT, at 570 eV with a Fermi–Dirac smearing of 0.1 eV and no spin–orbit coupling, in a cell of 128 sites at the cold lattice. r²SCAN relaxed this named jump's ends, from shaken starts, and its path, by a nudged elastic band of five images that also tried three routes to the side, and searched its start and top for lower electronic states. Other routes through the crystal weren't searched here. On a spline through that band, and with no further relaxation, 13 images gave self-consistent Hamiltonians on 4×4×4 k-points, which the program projected on s, p and d orbitals on 2×2×2. The highest energy is that of a parabola through the top three. The wind is from our own script, and not from that program. It sets each Hamiltonian into the infinite crystal, solves for the scattered waves at the Fermi level (broadened by 0.06 eV) to all orders, fills them as a current would with one relaxation time for all, and sums their work on the atom and its yielding neighbours. Between images it interpolates the Hamiltonians by a cubic, and takes more points of that wherever the force peaks. PBEsol, RPBE and LAK take the same path, scaled to each one's own volume of the crystal, and start from the same spin state. This is a jump in the bulk, whereas atoms in a thin line mostly move along its boundaries and faces. LAK's energies aren't given.", "our tests": "From cells of 64 sites to ones of 108 or 125, r²SCAN's K changed by 1 to 11% for the own atoms of Al, Cu and Mo, by 9 µΩ·cm (over half of a value near zero) for Rh's, and by 40% for Ni in NiAl. From about 100 sites to twice as many, it changed by 7% for that jump and by 4% for one of Al in CuAl2. Twice as many images changed it by 2% or less for Mn in Cu and Nb in Al3Nb, by 3 and 12 µΩ·cm (17% and nearly all, of values near zero) for Ir in IrAl and Rh in RhSi, and by 6 to 48% for Co in Cu, Rh, Ir, W and Co2Si, whose electronic state seems to switch on the way. A band of 11 images changed it by at most 5% in five crooked jumps, and twice the broadening raised Mo's by 11%. On unrelaxed jumps in PBEsol, a rough second route through the program's own linear response gave the force at the top within about 15% in Cu and Al and 35% in Mo. The single relaxation time is untested, and matters most where electrons and holes nearly cancel.", "lab check": "This method missed its lab check. Against 14 firmly measured effective charges times resistivities, nearly all in noble or simple metals, the main method had the wrong sign in 1 (sodium, whose cold cell distorted), and erred by a factor of 1.7 on average, with a wrong sign counted as tenfold. Against 14 less certain ones it had the wrong sign in 4, and the factor was 3.3. In transition metals its sign was wrong in 3 of 4. Most measurements include the direct force, and laboratories differ severalfold. We found none for Ru, Mo, Rh, Ir, W or a compound.", "host": {"formula": "RhSi", "structure": "MnP type", "space group": "Pnma (62)", "a, b and c in r²SCAN, Å": [5.545, 3.095, 6.372]}, "jump": {"sites": "from the Si site to another", "length, Å": 3.71, "in units of a, b and c": [-0.5, 0.0, -0.39], "its path, in r²SCAN": "With its copies this jump leads only along chains. By itself it then carries matter only that way, so K along the jump needn't be that of the drift. The path bends 0.6 Å off the straight line."}, "result": {"about": "K is the current's work over the whole jump, divided by the jump's length, the charge e and the current density. It's negative where the atom is pushed along the electrons' flow, towards the anode, and K over the metal's resistivity is the wind's part of this jump's effective charge Z*. The field's direct force isn't in it. An element's measured Z* combines all the jumps that carry it through the crystal, and a solute's also has the flow of vacancies around it.", "the wind's coefficient K, in µΩ·cm, for a current along the jump": {"r²SCAN": -74, "PBEsol": -96, "RPBE": -128, "LAK": -72}, "K with the Fermi level 0.05 eV lower and higher, in r²SCAN": [-251, 4], "direction": "The direction is uncertain, as a value lies within 20 µΩ·cm of zero or changes sign with the Fermi level. K's real sign may be the opposite, since this method often had the wrong sign against the few, uncertain measurements in transition metals. This record's doubts may reach the sign too.", "K for other currents, over the jump's length in their direction, in r²SCAN": {"along a": -689, "along c": 709}, "the size of its mean force at 10 MA/cm², in r²SCAN, eV/µm": 0.074, "the highest energy over the start, with no current, eV": {"r²SCAN": 2.73, "PBEsol": 2.88, "RPBE": 2.55}, "rates": {"about": "The common logarithm of (kT/h) exp(−E/kT), per second, for this jump once the vacancy is there, with the highest energy as E. The prefactor is assumed, so it may be a power of ten or two off. In our tests, larger cells changed such barriers by up to 7%, or by up to about 2.5 powers of ten at 105 °C.", "105 °C": {"r²SCAN": -23.5, "PBEsol": -25.5, "RPBE": -21.1}, "400 °C": {"r²SCAN": -7.3, "PBEsol": -8.4, "RPBE": -5.9}}}, "along the path, in r²SCAN": {"the atom's progress along the jump at each image, Å": [0.05, 0.31, 0.58, 0.89, 1.23, 1.58, 1.93, 2.26, 2.56, 2.89, 3.22, 3.48, 3.71], "energy at each image, eV": [0.0, 0.29, 1.0, 1.92, 2.58, 2.73, 2.6, 2.37, 1.98, 1.42, 0.79, 0.24, 0.0], "K in each stretch between images, µΩ·cm": [-125, -500, -738, -598, -149, 282, 214, -94, -96, 229, 492, 283], "its nearest atoms in r²SCAN, Å": {"at the start": ["2 Rh at 2.40", "1 Rh at 2.45", "1 Rh at 2.51", "2 Rh at 2.52", "1 Si at 2.63", "1 Si at 2.64"], "at the top": ["2 Rh at 2.19", "1 Si at 2.33", "1 Si at 2.34"]}, "the whole defect's resistivity, µΩ·cm per at.%": {"by our script, with Ziman's formula, along the jump": {"at the start": 427.0, "at the middle image": 512.0}, "at the start, as a mean over directions": {"by that formula": 292.0, "by the program's own solver, in r²SCAN": 277.0}}}, "doubts": ["Some of these results are doubtful; see the notes after them."], "series": ["The electrons' wind on the host atoms in conductors for wiring"], "structures, in r²SCAN": {"crystal": {"primitive vectors, Å": [[0.0, -3.0947, 0.0], [-5.545, 0.0, 0.0], [0.0, 0.0, -6.3721]], "atoms, Å": ["Si -1.7534 -2.3211 -0.3642", "Si -3.7915 -0.7737 -6.008", "Si -4.5259 -2.3211 -2.8219", "Si -1.0191 -0.7737 -3.5502", "Rh -2.7604 -2.3211 -4.4763", "Rh -2.7846 -0.7737 -1.8959", "Rh -5.5329 -2.3211 -5.0819", "Rh -0.0121 -0.7737 -1.2902"], "supercell, in primitive vectors": [[0, 0, -2], [0, -2, -1], [-4, 0, -1]]}, "the jump's two sites, Å": [[-1.7534, -2.3211, -0.3642], [-4.5259, -2.3211, -2.8219]], "the atom and its nearest at the start, from its first site": ["Si -0.036 0 -0.041", "Rh -1.035 -1.637 -1.486", "Rh -1.035 1.638 -1.485", "Rh 1.748 0 1.646", "Rh -1.014 0 2.268", "Rh 1.75 -1.537 -0.928", "Rh 1.75 1.537 -0.928", "Si -2.049 -1.522 0.717", "Si -2.049 1.522 0.717", "Si 0.014 -3.097 0.006", "Si 0.014 3.098 0.006", "Si 0.71 -1.535 -3.165", "Si 0.711 1.535 -3.164", "Si 0.722 1.542 3.186", "Si 0.721 -1.542 3.186", "Si 2.782 0 -2.459", "Si 3.504 1.541 0.722", "Si 3.504 -1.541 0.722"], "the atom and its nearest at the top, from its first site": ["Si -1.493 0 -0.61", "Rh -1.034 -1.903 -1.589", "Rh -1.035 1.903 -1.589", "Si -2.087 -1.711 0.864", "Si -2.087 1.711 0.864", "Rh -3.791 -1.517 -0.893", "Rh -3.791 1.517 -0.893", "Rh -1.092 0 2.178", "Rh -3.808 0.001 1.667", "Rh -0.989 0 -4.114", "Si 0.036 -3.138 0.037", "Si 0.036 3.139 0.037", "Rh 1.738 1.668 -0.97", "Rh 1.738 -1.668 -0.97", "Si 0.713 -1.544 -3.18", "Si 0.713 1.545 -3.179", "Si -2.827 -3.092 -2.488", "Si -2.827 3.092 -2.488", "Rh 1.741 0 1.693", "Si -5.537 0 0.013"]}, "notes_on_the_results": {"doubts": ["This crystal has few carriers, and our tests were in good metals, so K may be far off."]}, "run_times": ["r²SCAN relaxation of the perfect crystal (8 atoms): 25 s on 8 vCPUs (AMD EPYC).", "r²SCAN relaxations and nudged elastic band in the DFT code (127 atoms): 6,801 s on 16 vCPUs (AMD EPYC).", "r²SCAN single points along a jump, with their models in local orbitals, in the DFT code (127 atoms): 16,711 s on 32 vCPUs (Intel Xeon).", "PBEsol stresses of the perfect crystal, for its volume, in the DFT code (8 atoms): 35 s on 8 vCPUs (AMD EPYC).", "PBEsol single points along a jump, with their models in local orbitals, in the DFT code (127 atoms): 4,469 s on 32 vCPUs (Intel Xeon).", "RPBE stresses of the perfect crystal, for its volume, in the DFT code (8 atoms): 33 s on 8 vCPUs (AMD EPYC).", "RPBE single points along a jump, with their models in local orbitals, in the DFT code (127 atoms): 3,669 s on 32 vCPUs (Intel Xeon).", "LAK stresses of the perfect crystal, for its volume, in the DFT code (8 atoms): 53 s on 8 vCPUs (AMD EPYC).", "LAK single points along a jump, with their models in local orbitals, in the DFT code (127 atoms): 12,174 s on 32 vCPUs (Intel Xeon).", "r²SCAN residual resistivity in the DFT code (127 atoms): 564 s on 16 vCPUs (AMD EPYC)."]}